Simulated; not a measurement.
{"formula": "SrGa2P2", "space_group": "R-3m", "property": "effective masses", "method": {"name": "r²SCAN without spin–orbit coupling or phonons, as the bare bands' conductivity masses, averaged over each edge's carriers at 300 K", "program": "The DFT code and BoltzTraP2 26.3.1"}, "notes": ["A carrier's mass is the harmonic mean over directions.", "The distance to the next band is the least at one k-point, among the states within 0.1 eV of the edge.", "Coordinates of k are in the reciprocal axes of the conventional cell."], "caution": "Some of these results are doubtful; see the notes after them.", "structure": {"cell": {"a": 3.919, "c": 25.236}, "sites": [["Sr", "3a", 0, 0, 0], ["Ga", "6c", 0, 0, 0.4518], ["P", "6c", 0, 0, 0.2523]], "relaxed_in": "r²SCAN", "starting_structure": "a calculated one, made by putting other elements into a structure from the Materials Project or the Crystallography Open Database and relaxing it with the learned potential PET-OMat"}, "values": {"electron_mass_mₑ": 0.36, "electron_masses_by_direction_mₑ": {"in the ab plane": 0.26, "along c": 1.4}, "electron_density_of_states_mass_mₑ": 1.3, "effective_density_of_conduction_states_at_300_K_per_cm3": 3.8e+19, "conduction_bottom_at": "zone-boundary point k = (0, 0.5, 1)", "distance_to_the_next_conduction_band_eV": 0.73, "hole_mass_mₑ": 0.17, "hole_masses_by_direction_mₑ": {"in the ab plane": 0.35, "along c": 0.08}, "hole_density_of_states_mass_mₑ": 0.2, "effective_density_of_valence_states_at_300_K_per_cm3": 2.3e+18, "valence_top_at": "zone-boundary point k = (0, 0, 1.5)", "distance_to_the_next_valence_band_eV": 1.55}, "ground_state": {"method": "r²SCAN", "program": "dft", "energy_above_hull_meV_per_atom": 12, "magnetic_order": "none"}, "notes_on_the_results": {"notes": ["The gap of these bands, 0.30 eV, is well under HSE06's with spin–orbit coupling, 0.56, so a light band's mass is probably too light.", "The remaining notes are on the crystal's structure and ground state.", "The crystal lies 12 meV per atom above another structure of this formula, one built by analogy with a form of SrGa₂As₂, in space group P2/m.", "In r²SCAN, a gap as narrow as this crystal's is often half the real one, or less."], "on_the_method": {"known_error": "These bands' gap is far from HSE06's, which our tests don't cover, and a light band's mass can then be off by a factor of two or more."}}, "run_times": {"this_property": ["r²SCAN single point with band energies, 6 runs (5 atoms, 242 k-points): from 8 s (bands at 66 k-points) to 18 s (bands at 320 k-points) on 4 vCPUs (AMD EPYC), summing to 72 s.", "BoltzTraP2, band interpolation and Boltzmann transport (5 atoms, 3 bands, 684 irreducible k-points): 38 s on 4 vCPUs (Intel Xeon).", "Together these used 7.3 vCPU-minutes."]}}